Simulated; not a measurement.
{"formula": "NbRuAu", "space_group": "Cmcm", "property": "relaxed structure and formation energy", "method": {"name": "r²SCAN", "program": "our DFT code", "known_error": "On alloys and other crystals with few anions or none in our tests, it missed measured formation enthalpies by 0.05 eV per atom and volumes by 1.5% on average. Its competing phases and elements may have used any of our builds. Put on one zero, their energies agreed within 0.13 meV per atom in nine of ten, but about one magnetic run in fifty ended in another state."}, "notes": ["A learned potential took the relaxation's first steps, and DFT finished it. No distortion of lower symmetry was looked for, except any that an order of spins or orbitals brings, so the crystal may be unstable against one.", "The values with spin–orbit coupling rest on a further run, with no atom moved. All the others leave it out. In our tests on six compounds, our DFT code and VASP differed by 0.01 eV per atom on average in the coupling's effect on the formation energy.", "The hull is built from a list of measured and predicted phases of these elements, in the same method. Most of those were relaxed by a learned potential and then loosely by DFT, which in a few left the potential's cell as it was.", "In our tests the cohesive energies of 22 transition metals missed by 0.4 eV per atom on average, and a compound carries its elements' errors in proportion.", "The states at the Fermi level are averaged over about 0.1 eV.", "The formation energy is relative to bcc Nb, hcp Ru and fcc Au.", "Our list of phases has no other structure of this formula, so none was compared."], "structure": {"cell": {"a": 3.086, "b": 14.44, "c": 4.393}, "sites": [["Nb", "4c", 0, 0.09, 0.25], ["Ru", "4c", 0, 0.4373, 0.25], ["Au", "4c", 0, 0.7725, 0.25]], "relaxed_in": "r²SCAN", "before_relaxation": {"source": "a calculated one from the Alexandria database", "space_group": "Cmcm", "cell": {"a": 3.091, "b": 14.613, "c": 4.439}, "sites": [["Nb", "4c", 0, 0.0905, 0.25], ["Ru", "4c", 0, 0.438, 0.25], ["Au", "4c", 0, 0.7739, 0.25]]}}, "values": {"formation_energy_eV_per_atom": -0.183, "energy_above_hull_meV_per_atom": 39, "cohesive_energy_eV_per_atom": 5.57, "band_gap_eV": 0.0, "states_at_fermi_level_per_eV_per_atom": 0.42, "unenhanced_sommerfeld_coefficient_mJ_per_K2_per_mol_of_atoms": 1.0, "density_g_per_cm3": 13.26, "volume_Å3_per_atom": 16.32, "magnetic_order": "none", "formation_energy_with_spin_orbit_eV_per_atom": -0.198, "band_gap_with_spin_orbit_eV": 0.0, "states_at_fermi_level_with_spin_orbit_per_eV_per_atom": 0.43, "dimensions_of_bonding": 3, "is_polar": false, "nearest_neighbours_Å": {"Nb–Ru": 2.69, "Au–Au": 2.76}, "neighbours": {"Nb": "6 Ru (2 at 2.69 and 4 at 2.71 Å), 4 Au (2 at 2.96 and 2 at 3.05 Å) and 4 Nb (2 at 3.09 and 2 at 3.40 Å)", "Ru": "6 Nb (2 at 2.69 and 4 at 2.71 Å), 2 Au at 2.84 Å and 4 Ru (2 at 2.85 and 2 at 3.09 Å) [distorted anticuboctahedron]", "Au": "6 Au (4 at 2.76 and 2 at 3.09 Å), 2 Ru at 2.84 Å and 4 Nb (2 at 2.96 and 2 at 3.05 Å) [anticuboctahedron]"}, "lowest_mixture_of_other_formulas": [{"formula": "Nb3Ru5", "space_group": "Pbam", "share_of_atoms": 0.533, "formation_energy_eV_per_atom": -0.292, "structure_is_from": "our own calculations"}, {"formula": "NbAu2", "space_group": "P6/mmm", "share_of_atoms": 0.4, "formation_energy_eV_per_atom": -0.168, "structure_is_from": "the Materials Project"}, {"formula": "Au", "share_of_atoms": 0.067}], "energy_above_that_mixture_meV_per_atom": 39}, "repeats": [{"of": "relaxation and ground state", "report": ["VASP relaxed NbRuAu again in r²SCAN, from our DFT code's structure but with its own starting spins, with VASP's own PAW files and energies of the elements. Our DFT code's values are in brackets.", "It has space group Cmcm, with a = 3.086 Å (3.086 Å), b = 14.447 Å (14.440 Å), c = 4.393 Å (4.393 Å), and no atom shifted by more than 0.001 Å within the cell.", "Formation energy: −0.180 eV per atom (−0.183).", "Volume: 16.32 Å³ per atom (16.32).", "Gap: 0.00 eV (0.00)."], "run_times": {"this_calculation": ["The learned potential PET-OMat, finite-difference Hessian to precondition DFT's relaxation (6 atoms): 9 s on 4 vCPUs (AMD EPYC)."]}}], "notes_on_the_results": {"notes": ["No lower state came from starting with parallel or opposed spins."]}, "run_times": {"relaxation_and_ground_state": ["The learned potential PET-MAD, first guess at the structure, which DFT may not use (6 atoms): 11 s on 4 vCPUs (AMD EPYC).", "Our DFT code, r²SCAN single point, 9 runs: from 6 s (6 atoms, 336 k-points, light settings) to 23 s (12 atoms, 168 k-points, spin-polarised, light settings) on 4 vCPUs (AMD EPYC), summing to 2.1 min.", "Our DFT code, r²SCAN single point, 3 runs (12 atoms, spin-polarised, light settings): from 11 s to 19 s (both of those: 168 k-points) on 16 vCPUs (AMD EPYC), summing to 42 s.", "Our DFT code, r²SCAN relaxation (6 atoms, 400 k-points, 7 steps): 22 s on 4 vCPUs (AMD EPYC).", "Our DFT code, r²SCAN relaxation (6 atoms, 972 k-points, 5 steps): 8 s on 16 vCPUs (AMD EPYC).", "Our DFT code, r²SCAN single point with band energies (6 atoms, 450 k-points, bands at 375 k-points): 8 s on 16 vCPUs (AMD EPYC).", "Our DFT code, r²SCAN single point with density of states (6 atoms, 200 k-points, 1,600-point k-mesh for the density of states): 18 s on 4 vCPUs (AMD EPYC).", "Our DFT code, r²SCAN+SOC single point with density of states (6 atoms, 200 k-points, 1,600-point k-mesh for the density of states): 20 s on 16 vCPUs (AMD EPYC).", "Together these used 33 vCPU-minutes."]}}